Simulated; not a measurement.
{"fragment": "CH3CH2O", "formula": "C2H5O", "covered_by": "PF3*, 4 in the cell, or 3.6 a nm²", "face": "Mo(110)", "about": "Part of a network of reactions for the thermal atomic layer deposition of Mo on itself. The slab was cut from the crystal at rev-vdW-DF2's lattice (a = 3.149 Å), and is 6.7 Å thick, with its lowest 50% of atoms held. In rev-vdW-DF2's tests of this slab with Cl, CO and an adatom, a finer k-mesh than the energies' moved an energy of adsorption by up to 0.03 eV (1.5%), a wider cell (where the site was the same) by 0.02 eV (0.8%), and more held layers by 0.02 eV (0.9%), where the percentages are of those energies' mean size. ", "method": "Plane-wave PAW DFT in our DFT code. rev-vdW-DF2 made the structures and vibrations, from starts that learned potentials proposed, and r²SCAN+rVV10, optB88-vdW and RPBE are single points on those structures. optB88-vdW is close kin to rev-vdW-DF2, so their agreement shows little. RPBE has no dispersion, so it binds large fragments too weakly, to the slab and to each other. A star marks what is adsorbed. Energies are electronic, with no zero-point energy unless they say so. PET-MAD ran with D3 dispersion. The slab is Mo64, with its lowest 32 atoms held, in a cell of 1.12 nm² by 25 Å, with a dipole correction. Its k-mesh is 2×2 shifted for structures and 3×3 for energies, which are extrapolated from a Gaussian smearing of 0.2 eV. Each energy had a search for lower electronic states. rev-vdW-DF2's also tested for a magnet, and the other methods have spin only where it found one. In a bond or a structure the slab's atoms are marked (s) and the layer's (l), and z is from the slab's highest atom under the layer alone. Atoms count as bonded within 1.22 times the sum of their covalent radii plus 0.1 Å, and hollows of different stacking aren't told apart. Wavenumbers are with the slab held still, so by the reduced mass the stretch of a bond to one of its atoms is too low, by up to about half where that atom is much the lighter. The layer is held still too, so the stretch of a heavy atom's bond to one of its light atoms can be several times too low. The layer's copies are spectators, and whatever the equation names is added to them. Every structure has that same count, which stay whole on the slab but are arranged anew, and its energy is taken against the layer alone, as its own search arranged it, which needn't be the lowest way. What is added can squeeze the spectators into the rest of a small cell, which can cost more than on a wide face at this coverage. Only a metal atom that is added, bare or in a complex, may bond to spectators, and not if one of its ligands is their like. Any other bond to one counts as another species, and so as another step. Whether such a layer would form, or last at a process's temperature, isn't tested here.", "the_layer_alone_in_rev-vdW-DF2": {"copies_by_their_bonds": {"P to 2 Mo": 4}}, "known_errors": ["Against 9 binding energies of H, O and small molecules on Ru, Rh and Ir, derived from measurements, the mean absolute error was 0.33 eV (29% of the mean size) in rev-vdW-DF2, 0.49 (43%) in r²SCAN+rVV10, 0.33 (29%) in optB88-vdW and 0.29 (25%) in RPBE. In rev-vdW-DF2, all of them were too strong. RPBE's error is mostly that of NH₃ and two alkanes, which it binds too weakly or not at all. In rev-vdW-DF2, 7 differences between them of over 0.2 eV (0.61 on average) were 25% off, and 100% had the right sign. So rev-vdW-DF2 missed our pass mark (0.2 eV and 25%, with differences under 50% off and 85% right in sign). Trends between faces are barely tested. No measured case had a halogen, a precursor or a large ligand, or was on Mo or a compound.", "That check is of clean faces. Among spectators only two values were checked, water's binding among O on Ru and CO's barrier to burning among O on Rh (with 0.44 of a layer, against the measured 0.5), and the mean absolute error was 0.18 eV (20% of the mean size) in rev-vdW-DF2, 0.33 (37%) in r²SCAN+rVV10, 0.18 (21%) in optB88-vdW and 0.27 (30%) in RPBE. These are too few for a pass.", "A lower arrangement may exist. A fragment that is no step's reactant has seldom had such a start.", "Of 161 random states and tops on covered faces, a search twice as long from another seed found one lower by over 0.1 eV for 29 (18%), by 1.12 eV at most, and only a higher one for 25. It found one for 1 of the 2 that had none.", "In 14 random cases with no spin in the narrower cells, VASP's r²SCAN+rVV10 gave the saddles' heights over their two ends within 0.008 eV of this program's on average (1.0% of their mean size), and 0.04 eV at worst."], "search": "The learned potential PET-MAD relaxed 72 starts, and then 32 changes to the lowest. Another learned potential relaxed the lowest again. DFT relaxed 5 of the proposed structures.", "reaction": "2 CH4(g) + H2O(g) → CH3CH2O* + 2.5 H2(g)", "its_energy_eV": {"covered": {"rev-vdW-DF2": -0.29, "r²SCAN+rVV10": -0.23, "optB88-vdW": -0.44, "RPBE": 1.0, "range": "1.44 eV, 294% of their mean size (0.21 eV without RPBE)", "signs": "differ, but only by RPBE's"}, "clean": {"rev-vdW-DF2": -0.16, "r²SCAN+rVV10": -0.14, "optB88-vdW": -0.27, "RPBE": 0.97}}, "rise_from_the_clean_face_eV": {"rev-vdW-DF2": -0.13, "r²SCAN+rVV10": -0.09, "optB88-vdW": -0.18, "RPBE": 0.04, "range": "0.22 eV, 200% of their mean size (0.09 eV without RPBE)", "signs": "differ, but only by RPBE's"}, "in_rev-vdW-DF2": {"bonded": "O to 3 Mo", "bonded_on_the_clean_face": "O to 3 Mo", "bonds_to_the_slab_Å": {"O8–Mo(s)": [2.14, 2.19, 2.21]}, "own_bonds_Å": {"C1–H2": 1.1, "C1–H3": 1.1, "C1–H4": 1.1, "C1–C5": 1.51, "C5–H6": 1.1, "C5–H7": 1.1, "C5–O8": 1.47}, "bader_charge_e": -0.54, "bader_charges_e": {"C1": 0.01, "H2": 0.02, "H3": 0.01, "H4": 0.03, "C5": 0.4, "H6": 0.05, "H7": 0.06, "O8": -1.13}, "work_function_eV": {"the_layer_alone": 5.43, "with_it": 5.16}, "wavenumbers_cm-1": "77 94 153 211 225 281 324 489 794 824 964 1071 1126 1256 1336 1355 1426 1433 1454 2929 2978 2998 3019 3042", "to_the_nearest_spectators_Å": ["H7–F(l) 2.44", "H2–F(l) 2.45", "H6–F(l) 2.50"], "structure_Å": "C1 0.00 0.00 3.40; H2 0.91 0.57 3.14; H3 0.09 -1.03 3.03; H4 -0.07 -0.05 4.50; C5 -1.24 0.67 2.85; H6 -2.16 0.15 3.13; H7 -1.31 1.72 3.17; O8 -1.19 0.67 1.38; Mo(s) -1.49 -0.98 -0.03; Mo(s) -2.49 1.62 -0.03; Mo(s) 0.29 1.54 -0.02; F(l) -0.43 3.98 3.46; F(l) 3.18 1.27 2.53; F(l) -3.89 -1.63 2.82"}, "run_times": ["a search for a fragment's layers with the learned potential PET-MAD (100 atoms): 1,724 s on 16 vCPUs (AMD EPYC).", "anneals by molecular dynamics, and relaxations with a learned potential, and not DFT (80 atoms): 136 s on one shared H100.", "relaxations with a learned potential, and not DFT, 2 runs (80 to 88 atoms): 2 s each on one shared H100.", "rev-vdW-DF2 relaxation of a slab in our DFT code, 9 runs (80 to 88 atoms): 126 to 380 s each on 16 vCPUs (AMD EPYC, Intel Xeon).", "rev-vdW-DF2 single point on a slab in our DFT code, with a search for lower electronic states, 4 runs (80 to 88 atoms): 33 to 923 s each on 16 vCPUs (AMD EPYC, Intel Xeon).", "a search for a fragment's poses with the learned potential PET-MAD (72 atoms): 325 s on 16 vCPUs (AMD EPYC).", "a search for a fragment's poses among spectators with the learned potential PET-MAD (88 atoms): 460 s on 16 vCPUs (Intel Xeon).", "r²SCAN+rVV10 single point on a slab in our DFT code, with a search for lower electronic states, 2 runs (80 to 88 atoms): 241 to 244 s each on 16 vCPUs (AMD EPYC, Intel Xeon).", "optB88-vdW single point on a slab in our DFT code, with a search for lower electronic states, 2 runs (80 to 88 atoms): 58 to 75 s each on 16 vCPUs (AMD EPYC).", "RPBE single point on a slab in our DFT code, with a search for lower electronic states, 2 runs (80 to 88 atoms): 65 to 70 s each on 16 vCPUs (AMD EPYC).", "rev-vdW-DF2 force constants of an adsorbate by finite differences in our DFT code, 2 runs (88 atoms): 821 to 987 s each on 16 vCPUs (Intel Xeon)."]}